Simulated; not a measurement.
{"formula": "BaTiO3", "space_group": "C222_1", "property": "refractive index and optical absorption", "method": {"name": "r²SCAN by independent particles, moved to HSE06's gap, without excitons, local fields, phonons or spin–orbit coupling", "program": "dft", "known_error": "In our tests on 54 crystals with direct gaps over 1.2 eV, it missed the refractive index measured below the gap by 3% on average, while Abbe numbers were about a quarter too high, and absorption near the edge was often only half the measured."}, "notes": ["The onsets share the error of HSE06's gap. In our tests on 25 oxides of early transition metals to which it gave 2 to 4 eV, HSE06 missed the measured gap, mostly an edge of absorption, by 0.4 eV on average, and was usually too wide.", "The remaining notes are on the crystal's structure and ground state.", "The crystal lies 6 meV per atom above another structure of this formula, a measured one (COD 9016624) in space group R3m.", "A real form can lie above another if it is made at high pressure or temperature. DFT can also misrank two forms, as r²SCAN puts rutile above anatase, and hcp Co above bcc.", "The gap in r²SCAN is typically 20 to 30% too narrow, by our tests."], "structure": {"cell": {"a": 5.764, "b": 9.914, "c": 13.987}, "sites": [["Ba", "4b", 0, 0.0009, 0.25], ["Ba", "8c", 0.0146, 0.3343, 0.0966], ["Ti", "4a", 0.0271, 0, 0], ["Ti", "8c", 0.0237, 0.3314, 0.8461], ["O", "4b", 0, 0.5208, 0.25], ["O", "8c", 0.0004, 0.1644, 0.9196], ["O", "8c", 0.2244, 0.2557, 0.7532], ["O", "8c", 0.2473, 0.0822, 0.0806], ["O", "8c", 0.2489, 0.0844, 0.4191]], "relaxed_in": "r²SCAN", "starting_structure": "a calculated one from the Materials Project"}, "values": {"refractive_index_at_long_wavelengths": 2.19, "electronic_permittivity": 4.79, "refractive_index_at_589_nm": 2.26, "refractive_index_at_589_nm_by_polarisation": {"along a": 2.22, "along b": 2.26, "along c": 2.3}, "birefringence_at_long_wavelengths": 0.062, "birefringence_at_589_nm": 0.074, "abbe_number": 22, "onset_of_direct_absorption_at_1_per_μm_eV": 4.0, "onset_above_band_gap_eV": 0.4, "onset_of_direct_absorption_at_10_per_μm_eV": 4.33, "direct_absorption_at_589_nm_per_μm": 0, "efficiency_of_an_ideal_solar_cell_0.5_μm_thick_by_direct_absorption_percent": 0.1}, "measured": ["Measured on BaTiO3 (P4mm): electronic permittivity 5.8 (from n squared).", "Measured on BaTiO3 (P4mm): electronic permittivity 5.76 (approximate, square of visible refractive index 2.4).", "Measured on BaTiO3 (tetragonal perovskite, P4mm): electronic permittivity 5.3 (single crystal, ellipsometry).", "Measured on BaTiO3 (P4mm): refractive index 2.365 (at 546 nm).", "Measured on BaTiO3 (P4mm): refractive index 2.4 (single crystal, at 633 nm, in the basal plane).", "Measured on BaTiO3 (phase not stated): refractive index 2.4 (single crystal, at 550 nm, along c, tetragonal 4mm).", "Measured on BaTiO3 (P4mm): refractive index 2.44 (at 600 nm, in the basal plane, 298 K).", "Measured on BaTiO3 (tetragonal, P4mm): refractive index 2.3831 (single crystal, at 589 nm, along c, 298 K).", "Measured on BaTiO3 (P4mm): refractive index 2.4 (average index).", "Measured on BaTiO3 (tetragonal, P4mm): refractive index 2.42 (single crystal, at 630 nm, in the basal plane, 298 K).", "Measured on BaTiO3 (tetragonal, P4mm): size of the birefringence 0.055 (single crystal, at 589 nm, 298 K, optically negative, nc < na).", "Measured on BaTiO3 (P4mm): size of the birefringence 0.097 (single crystal, at 450 nm).", "Measured on BaTiO3 (P4mm): size of the birefringence 0.07 (single crystal)."], "ground_state": {"method": "r²SCAN", "program": "dft", "energy_above_hull_meV_per_atom": 6, "magnetic_order": "none"}, "notes_on_the_results": {"notes": ["Every transition is moved up by 1.09 eV, which makes the least direct gap 3.60 eV, as in HSE06. That is also its band gap.", "The transition across r²SCAN's least direct gap, at Γ, is forbidden or nearly so: its Kane energy 2|p|²/m is under 0.01 eV. The first transition at that point whose mean Kane energy is 1 eV or more lies 0.98 eV higher.", "Direct absorption that is under 1 per μm, but can still matter in a thick piece, begins at the least direct gap of 3.60 eV.", "Some polarisation reaches 1 per μm at 3.85 eV, and at 4.16 eV all of them do, a spread of 0.31 eV. By axis, it is first reached at 4.16 eV along a, 4.03 eV along b and 3.85 eV along c.", "Up to 11 eV, the mean ε₂, smoothed, has peaks of 6.1 at 5.9 eV and 4.9 at 10.1 eV."]}, "run_times": {"this_property": ["HSE06 single point (30 atoms, 32 k-points): 43 s on 16 vCPUs (AMD EPYC).", "r²SCAN single point with independent-particle optics, 2 runs (30 atoms, 42 k-points): 72 s (1 k-point for the optics, 107 empty bands) and 21 min (147 empty bands) on 4 vCPUs (AMD EPYC).", "Together these used 99 vCPU-minutes."]}}